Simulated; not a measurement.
{"formula": "C2H6AlCl3Te", "space_group": "Pbcm", "property": "effective masses", "method": {"name": "r²SCAN+rVV10 without spin–orbit coupling or phonons, as the bare bands' conductivity masses, averaged over each edge's carriers at 300 K", "program": "The DFT code and BoltzTraP2 26.3.1", "known_error": "We have no test on crystals of molecules, whose masses depend strongly on the functional, and whose real carriers often hop as small polarons."}, "notes": ["A carrier's mass is the harmonic mean over directions.", "The distance to the next band is the least at one k-point, among the states within 0.1 eV of the edge.", "Coordinates of k are in the reciprocal axes of the conventional cell.", "The remaining notes are on the crystal's structure and ground state.", "In a crystal of molecules, the gap in r²SCAN+rVV10 was typically 35 to 45% narrower than by G₀W₀ in our tests."], "values": {"electron_mass_mₑ": 1.1, "electron_masses_by_direction_mₑ": {"along c": 0.83, "along a": 1.1, "along b": 1.4}, "electron_density_of_states_mass_mₑ": 1.6, "effective_density_of_conduction_states_at_300_K_per_cm3": 5.2e+19, "conduction_bottom_at": "near k = (0, 0, 0.4)", "distance_to_the_next_conduction_band_eV": 0.0, "hole_mass_mₑ": 2.8, "hole_masses_by_direction_mₑ": {"along b": 1.1, "along a": 5.8, "along c": 27}, "hole_density_of_states_mass_mₑ": 5.5, "effective_density_of_valence_states_at_300_K_per_cm3": 3.3e+20, "valence_top_at": "zone-boundary point k = (0.5, 0, 0)", "distance_to_the_next_valence_band_eV": 0.0}, "structure": {"cell": {"a": 6.17, "b": 13.019, "c": 10.334}, "sites": [["Al", "4d", 0.0354, 0.0607, 0.25], ["C", "8e", 0.361, 0.6418, 0.6018], ["H", "8e", 0.2795, 0.6411, 0.5087], ["H", "8e", 0.4551, 0.7118, 0.615], ["H", "8e", 0.4607, 0.5737, 0.6138], ["Te", "4d", 0.1198, 0.8578, 0.25], ["Cl", "4d", 0.3092, 0.5775, 0.25], ["Cl", "8e", 0.1723, 0.1201, 0.0758]], "relaxed_in": "r²SCAN+rVV10", "starting_structure": "a measured one from the Crystallography Open Database"}, "ground_state": {"method": "r²SCAN+rVV10", "program": "dft", "energy_above_hull_meV_per_atom": 75, "magnetic_order": "none"}, "run_times": {"this_property": ["r²SCAN+rVV10 single point with band energies, 6 runs (52 atoms, 12 k-points): from 8 s (bands at 18 k-points) to 53 s (bands at 320 k-points) on 16 vCPUs (AMD EPYC), summing to 3.4 min.", "BoltzTraP2, band interpolation and Boltzmann transport (52 atoms, 8 bands, 596 irreducible k-points): 6 s on 4 vCPUs (AMD EPYC).", "Together these used 55 vCPU-minutes."]}}